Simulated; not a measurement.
{"formula": "Mn5V2O8(OH)4", "space_group": "C2/m", "property": "electric field gradients and quadrupole couplings", "method": {"name": "r²SCAN+U (U = 1.7 eV on Mn and 1 eV on V)", "program": "dft", "known_error": "In our tests on 74 crystals, none a known magnet or with a U, 83 quadrupole couplings lay typically 10% from the measured ones, but small ones can be far off, and in four salts with nearly degenerate d orbitals Fe's Mössbauer splittings were mostly 1.6 to 3 times too large."}, "notes": ["The gradients are for atoms at rest. Vzz is the tensor's principal value of largest size. A coupling is the size of eQVzz/h, for the isotope's tabulated quadrupole moment Q (Stone, IAEA, INDC(NDS)-0833, 2021). A site's number counts its element's sites in the structure's order.", "The gradients are those of the magnetic state, whose order, uneven filling of the orbitals or slight distortion can give a site a gradient or an asymmetry that the structure's symmetry forbids. Where it makes a site's atoms differ, the largest is given. An NQR line leaves out the hyperfine field of that order, which would split it.", "Our tests had no ²H. Where water or a CH₃, NH₃ or NH₄ group turns, a measured coupling is an average, and can be far smaller.", "The remaining notes are on the crystal's structure and ground state.", "In our tests on oxides of divalent Mn or Ni, the gap in r²SCAN with a U was mostly too narrow, by up to 1.8 eV.", "r²SCAN+U can choose the wrong magnetic order, or give one to a crystal that really has none."], "caution": "Some of these results are doubtful; see the notes after them.", "structure": {"cell": {"a": 9.624, "b": 9.55, "c": 5.363, "beta": 97.79}, "sites": [["Mn", "2a", 0, 0, 0], ["Mn", "4g", 0, 0.3486, 0], ["Mn", "4h", 0, 0.1833, 0.5], ["V", "4i", 0.3101, 0, 0.4492], ["O", "4i", 0.1272, 0, 0.3859], ["O", "4i", 0.3763, 0, 0.1656], ["O", "8j", 0.1074, 0.1754, 0.8646], ["O", "8j", 0.1332, 0.3545, 0.3761], ["H", "8j", 0.206, 0.1726, 0.8459]], "relaxed_in": "r²SCAN+U (U = 1.7 eV on Mn and 1 eV on V)", "starting_structure": "a calculated one from the Materials Project"}, "values": {"sites": {"Mn1": {"Vzz_1e21_V_per_m2": 4.44, "asymmetry": 0.7, "isotope": "55Mn", "quadrupole_coupling_size_MHz": 35.4, "highest_NQR_line_MHz": 9.86}, "Mn2": {"Vzz_1e21_V_per_m2": 3.51, "asymmetry": 0.21, "isotope": "55Mn", "quadrupole_coupling_size_MHz": 28.0, "highest_NQR_line_MHz": 8.32}, "Mn3": {"Vzz_1e21_V_per_m2": -6.48, "asymmetry": 0.52, "isotope": "55Mn", "quadrupole_coupling_size_MHz": 51.7, "highest_NQR_line_MHz": 14.8}, "V": {"Vzz_1e21_V_per_m2": -1.08, "asymmetry": 0.31, "Vzz_axis": "at 54° to its shortest bond (to O)", "isotope": "51V", "quadrupole_coupling_size_MHz": 1.36, "highest_NQR_line_MHz": 0.289}, "O1": {"Vzz_1e21_V_per_m2": 2.25, "asymmetry": 0.69, "isotope": "17O", "quadrupole_coupling_size_MHz": 1.39, "highest_NQR_line_MHz": 0.387}, "O2": {"Vzz_1e21_V_per_m2": 3.46, "asymmetry": 0.64, "isotope": "17O", "quadrupole_coupling_size_MHz": 2.14, "highest_NQR_line_MHz": 0.601}, "O3": {"Vzz_1e21_V_per_m2": 11.2, "asymmetry": 0.03, "isotope": "17O", "quadrupole_coupling_size_MHz": 6.94, "highest_NQR_line_MHz": 2.08}, "O4": {"Vzz_1e21_V_per_m2": 2.61, "asymmetry": 0.86, "isotope": "17O", "quadrupole_coupling_size_MHz": 1.62, "highest_NQR_line_MHz": 0.438}, "H": {"Vzz_1e21_V_per_m2": 4.14, "asymmetry": 0.01, "isotope": "2H", "quadrupole_coupling_size_MHz": 0.286, "highest_NQR_line_MHz": 0.215}}}, "ground_state": {"method": "r²SCAN+U", "program": "dft", "energy_above_hull_meV_per_atom": 0, "magnetic_order": "antiferromagnetic"}, "notes_on_the_results": {"notes": ["By Löwdin's projections, V's d orbitals hold 3.23 electrons, and dxy + dx²−y² − (dxz + dyz)/2 − dz² is −0.01, with z along the axis of Vzz. These counts move charge from anions to cations, so they compare only between sites with like neighbours, and to about 0.03 electron. A positive imbalance makes Vzz more positive, but uneven p orbitals, which aren't counted, often outweigh it.", "Where the asymmetry is near 1, Vzz's sign and axis say little."]}, "run_times": {"this_property": ["r²SCAN+U single point with electric field gradients (46 atoms, 80 k-points, spin-polarised): 3.8 min on 16 vCPUs (Intel Xeon).", "r²SCAN+U single point (46 atoms, 80 k-points, spin-polarised): 2.4 min on 16 vCPUs (Intel Xeon).", "Together these used 99 vCPU-minutes."]}}